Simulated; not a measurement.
{"formula": "Sn6As2TeSe3", "space_group": "C2/m", "property": "optical response and colour of a metal", "method": {"name": "r²SCAN+rVV10", "program": "dft", "known_error": "In our tests on 21 metals, its reflectance near 633 nm missed the measured one by 4 percentage points in the median, but by 19 to 28 in copper, TiN and AuAl₂, and in an earlier test by 38 in VN."}, "notes": ["The spectrum is that of independent particles, without local fields or spin–orbit coupling. The free electrons' damping isn't calculated, but taken as 0.1 eV. The transitions between bands are smeared by 0.1 eV, and their lifetimes, which would smooth peaks and dips, are left out.", "A reflectance is a flat surface's at normal incidence, and the colour is that of its mirror reflection in daylight. They and ε are means over polarisations. The film is free-standing and has that mean ε, and the sunlight is AM1.5G. The sphere is far smaller than the wavelength, and a value for a range is a mean over photon energy.", "The lowest plasmon is taken as the first energy at which ε₁ rises through zero with an ε₂ under 2, or under 5 if that zero is sharp. The strongest peak of energy loss can lie far higher."], "values": {"unscreened_plasma_energy_of_free_electrons_eV": 4.3, "least_unscreened_plasma_energy_over_polarisations_eV": 3.83, "polarisation_of_plasmon_and_onset": "in the direction in which the crystal conducts best", "lowest_plasmon_eV": 0.93, "interband_onset_eV": null, "width_of_clear_window_above_plasmon_eV": 0.0, "reflectance_percent": {"450 nm": 67, "550 nm": 71, "633 nm": 71, "650 nm": 70}, "permittivity_at_633_nm": {"ε1": -6.9, "ε2": 58}, "interband_ε2": {"0.5 eV": 24, "0.75 eV": 4.6, "1 eV": 1.8, "1.25 eV": 7.6, "1.5 eV": 32, "2 eV": 54, "3 eV": 19, "5 eV": 3.5}, "plasmonic_quality_−ε1/ε2_at_633_nm": 0.12, "colour_CIELAB": {"L*": 87, "a*": -1, "b*": 3, "C*": 3}, "sunlight_absorbed_by_an_opaque_piece_percent": 36, "daylight_through_a_10_nm_film_percent": 9, "width_of_hyperbolic_range_eV": 0.04, "absorption_of_a_small_sphere_in_water_um2_per_um3": {"400 to 700 nm": 8.3, "700 to 1350 nm": 2.4}, "mean_interband_ε2_from_800_to_2500_nm": 10}, "structure": {"cell": {"a": 18.421, "b": 4.167, "c": 8.449, "beta": 103.26}, "sites": [["Sn", "4i", 0.1738, 0, 0.0972], ["Sn", "4i", 0.1737, 0, 0.5746], ["Sn", "4i", 0.4948, 0, 0.7337], ["As", "4i", 0.3334, 0, 0.6654], ["Te", "2a", 0, 0, 0], ["Se", "2c", 0, 0, 0.5], ["Se", "4i", 0.334, 0, 0.1652]], "relaxed_in": "r²SCAN+rVV10", "starting_structure": "a calculated one from the Alexandria database"}, "ground_state": {"method": "r²SCAN+rVV10", "program": "dft", "energy_above_hull_meV_per_atom": 67, "magnetic_order": "none"}, "notes_on_the_results": {"notes": ["The free electrons' plasma energy is 4.30 eV (4.5 along c, 4.5 along b and 3.8 perpendicular to the bc plane). The plasmon is given for light polarised in the direction in which the crystal conducts best. With the transitions between bands, the lowest plasmon lies at 0.93 eV, where that polarisation's ε₁ rises through zero and ε₂, with the free electrons' part, is 4.6. With such a loss a zero counts only if its width is under a fifth of its energy, and this one's width is 0.08 eV, which depends on the assumed damping.", "Up to 8 eV, the mean ε₂ of the transitions between bands has local peaks of 66 at 1.8 eV and 4.2 at 5.9 eV. For light polarised in the direction in which the crystal conducts best, the ε₂ of the transitions between bands is already over 1 at 0.3 eV, the lowest energy that is looked at, so no onset is given. It is over 1 at the plasmon, so no clear window, in which it would stay under 1, opens there.", "Between 0.5 and 5 eV, a small sphere of it in water absorbs with its most prominent peak at 0.95 eV, where its cross-section for each volume is 12 μm² per μm³ and ε is −3.9 + 4.1i for the polarisation that absorbs most. By 5 eV that cross-section has risen further, to 145. The sphere's plasmon needs ε₁ near −3.5 and a small ε₂.", "From 0.86 eV to 0.98 eV, ε₁ is negative for one polarisation and positive for another, and that is the widest of several such stretches. But to count as hyperbolic it has to be larger in size than ε₂ in both, and no such range is 0.05 eV wide. Within that stretch it comes nearest at 0.92 eV, where ε is −7.3 + 4.5i along b and 6.2 + 4.0i nearly perpendicular to the bc plane."]}, "run_times": {"this_property": ["r²SCAN+rVV10 single point with independent-particle optics (12 atoms, 192 k-points, 96-point k-mesh for the optics, 177 bands, k·p interpolation between the k-points): 53 s on 16 vCPUs (AMD EPYC)."]}}